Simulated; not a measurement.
{"material": "amorphous Ti₆₀Al₄₀ oxide", "nominal_atomic_percent": {"Al": 14.29, "O": 64.29, "Ti": 21.43}, "how_its_cells_were_made": "The learned potential PET-MAD-S 1.6 cooled 6 melts of about 98 atoms (starting temperature 3000 to 3600 K) at 65 to 80 K/ps, with its pressure corrected to DFT's, to 45% of their starting temperature, and then to 300 K in a few ps. VASP, in r²SCAN+rVV10 without spin, then relaxed each glass's atoms and volume at 0 K. Springs kept the hot anions from pairing. So fast a quench leaves more disorder than a real glass has, and the composition may really crystallise or unmix.", "cell": "Number 3 of 6. One cell's values scatter about the glass's.", "atoms_in_the_cell": {"Al": 14, "O": 63, "Ti": 21}, "structure": {"method": "A learned potential's quench, last relaxed in r²SCAN+rVV10 by our DFT code.", "cubic_cell_side_angstrom": 10.513, "positions_angstrom": {"Al": [[2.28, 5.56, 0.26], [1.87, 5.67, 5.52], [7.85, 9.88, 0.31], [6.35, 4.74, 3.12], [6.41, 3.76, 8.68], [9.85, 6.15, 7.65], [7.66, 7.61, 2.66], [3.39, 2.39, 8.59], [6.87, 3.34, 5.92], [5.07, 3.5, 0.45], [9.93, 7.3, 4.96], [1.02, 9.81, 5.21], [7.1, 5.98, 6.03], [9.23, 8.94, 7.34]], "O": [[5.16, 10.16, 1.86], [4.7, 5.22, 3.44], [3.28, 6.6, 9.72], [2.21, 4.35, 4.41], [4.22, 8.37, 7.71], [6.37, 8.46, 3.46], [6.86, 4.65, 7.23], [4.86, 1.72, 0.84], [0.64, 6.29, 10.24], [5.23, 2.77, 6.06], [2.37, 9.28, 6.22], [9.64, 9.66, 10.45], [9.02, 7.47, 3.59], [0.09, 1.27, 0.54], [2.83, 1.47, 4.93], [9.64, 4.61, 8.49], [8.75, 6.15, 0.06], [7.99, 10.24, 4.7], [2.68, 1.71, 10.12], [2.1, 0.49, 1.7], [1.35, 9.98, 8.73], [3.07, 8.72, 1.64], [1.18, 4.0, 0.23], [6.05, 3.38, 2.03], [8.84, 6.44, 6.2], [1.04, 6.82, 4.47], [3.35, 6.3, 6.13], [8.09, 2.26, 3.28], [9.22, 0.07, 7.97], [2.37, 3.53, 7.77], [3.67, 4.47, 0.85], [5.53, 1.32, 3.91], [2.15, 6.04, 2.02], [6.87, 10.07, 9.42], [9.0, 3.5, 0.76], [0.31, 2.53, 2.73], [7.9, 8.24, 0.99], [7.66, 0.87, 1.19], [0.8, 5.59, 6.91], [9.61, 0.2, 2.69], [7.07, 6.01, 2.17], [3.85, 9.63, 9.79], [6.16, 0.4, 6.59], [10.26, 8.76, 5.93], [6.45, 4.61, 10.27], [5.28, 7.46, 0.92], [4.8, 3.22, 9.15], [3.6, 7.72, 3.84], [3.64, 0.97, 7.54], [7.06, 4.69, 4.74], [9.7, 7.69, 8.51], [0.42, 8.16, 1.47], [7.27, 2.25, 8.57], [4.75, 9.63, 5.22], [0.26, 0.87, 5.03], [6.22, 7.04, 9.17], [8.18, 2.19, 5.96], [0.17, 2.19, 8.5], [2.73, 2.81, 2.58], [5.95, 7.29, 5.76], [1.19, 9.35, 3.52], [7.56, 8.87, 6.95], [0.43, 3.23, 5.7]], "Ti": [[6.14, 1.47, 2.26], [7.32, 0.56, 7.99], [3.21, 4.65, 2.79], [1.49, 2.51, 4.32], [9.89, 7.67, 0.01], [6.82, 6.38, 0.23], [4.13, 7.83, 5.84], [0.66, 3.61, 7.41], [9.95, 4.68, 10.3], [1.99, 7.77, 2.88], [4.6, 1.17, 5.53], [2.99, 9.82, 7.88], [0.04, 0.59, 9.21], [4.54, 7.78, 9.54], [0.4, 10.05, 1.77], [3.68, 0.18, 0.76], [4.78, 8.43, 2.45], [9.18, 2.03, 1.84], [6.6, 9.32, 5.47], [8.94, 1.21, 4.65], [1.68, 2.37, 1.11]]}}, "density": {"method": "The volume that VASP's r²SCAN+rVV10 gave after the learned potential's quench.", "known_error": "It was 4% from the measured density (root mean square) in 45 oxide glasses and dense films.", "g_per_cm3": 3.42}, "thermal_conductivity": {"method": "Calculated by the harmonic theory of Allen and Feldman, in r²SCAN+rVV10 without spin, by our plane-wave PAW DFT code. That relaxed the cell's atoms again at its volume, to 0.003 eV/Å, and found its force constants by perturbation theory, at 500 eV and Γ. They were interpolated to 4×4×4 wavevectors, with the long-ranged forces of the Born charges. A mode's diffusivity sums its couplings to the others by the heat flux, and we gave that sum's delta function a Gaussian's standard deviation of 1.3 meV, which is four spacings of the lower half of the modes. The modes have Bose–Einstein statistics, and the structure is frozen at every temperature. Anharmonicity, the long free paths of sound waves, any electrons' heat and a film's interfaces are left out.", "known_error": "It usually reads low, and it failed its check on films. For about 55 bulk oxide glasses at room temperature, it gave a median 0.8 of the measured value, and 0.65 to 1.1 for eight in ten. About a quarter of those were measured as diffusivities, which we multiplied by our own heat capacities. For 19 oxide and nitride films the median was 0.8 too, but that range was 0.5 to 1.6, and it predicted the changes between one laboratory's films no better than assuming none. In–Zn and In–Ga–Zn oxides read 0.45 to 0.75, and no oxide of Hf or Zr could be checked. Other temperatures are nearly unchecked, and the cold values can be much lower still, as Si₃N₄'s was at 100 K.", "at_300_k_w_per_m_k": 1.2, "along_x_y_and_z_at_300_k_w_per_m_k": [1.22, 1.24, 1.15], "by_temperature_w_per_m_k": {"100 K": 0.53, "150 K": 0.783, "200 K": 0.969, "250 K": 1.1, "300 K": 1.2, "400 K": 1.33, "500 K": 1.41, "600 K": 1.45}}, "dielectric_response": {"method": "Perturbation theory in r²SCAN+rVV10 by our DFT code, on a shifted 2×2×2 mesh, with the ions' part from the harmonic modes at Γ. One soft mode can dominate that part in a cell.", "known_error": "These weren't themselves checked against measurements. In 356 oxide cells both constants were a median 2% above those of a method in VASP, whose static constant erred by about 25% against measured oxides. That one was 1.6 to 1.8 times too high for five of nine films with much La or Zr, and only 0.4 to 0.6 of the four highest measured constants, those of Nb₂O₅, SrTa₂O₆, LaLuO₃ and a bismuth borate.", "electronic_dielectric_constant": 4.15, "static_dielectric_constant": 15.1, "mean_born_charges_e": {"Al": 3.07, "O": -2.25, "Ti": 4.71}}, "run_times": ["r²SCAN+rVV10 relaxation, perturbation theory with a field and Allen–Feldman sums in our DFT code (98 atoms): 444 s on 16 vCPUs (AMD EPYC)."]}